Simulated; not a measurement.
{"series": "Cl atoms in place of O in amorphous In–Ga–Zn oxide (In:Ga:Zn = 10:1:1)", "what_changes": "the site, named by the metals about the O that was taken out", "about": "These values are gathered from the members' own records, and the series may have further members that aren't given here. A pair of members is compared in the methods that have both. The methods disagree on it if two put it in opposite orders, each by more than any stated margin, and it's otherwise too close to tell if one is within that margin. Signs are counted likewise. A percentage is null where the mean size is within the margin. Agreement between methods doesn't show that they're right.", "quantities": [{"quantity": "the formation energy at charge +1, in eV", "methods_and_checks": ["Plane-wave PAW DFT in our DFT code, in periodic amorphous cells of about 72 metal atoms that a learned potential quenched and r²SCAN relaxed. r²SCAN found the structures, and the hybrids are single points there. DD-PBE0 has 1/ε∞ of exact exchange, and HISS is a double range-separated hybrid. Each site is an O that was chosen at random, apart from its cell's others. \"HSE06, relaxed\" is no single point, but has each structure converged again in HSE06. At each charge DFT relaxed starting structures about the site. Where a first round of those gave a form of the wanted sort, with an even number of electrons, a learned potential proposed more. The lowest form of that sort was taken, which needn't be the lowest in the cell. Where hops were searched, it then settled, step by step, into any lower minimum that it reaches with its charge kept, either over less than 0.2 eV or, if that minimum is no hop away, by a way no higher than its lowest hop. The film wasn't annealed about it. At +1 it's the ion Cl⁻ at the chosen O's site, or within 2.5 Å of it. At −1, r²SCAN searched for a form that traps two further electrons on metals, of which one lies within 4.2 Å of that site or of the ion. Where there is none, or the level (+1/−1) lies over the conduction edge, it's a shallow donor as far as this search shows, and any such trap is at most metastable. Its starts had the ion at or beside its site, so that form and level are for an ion that has had no time to diffuse away. Parting into a neutral vacancy and a distant ion is often lower, and is estimated apart, where both were calculated. That adds the vacancy's formation energy to that of the added ion that is its cell's lowest in r²SCAN, with no interaction or barrier. Charge 0 wasn't searched, since all three traps of one electron that we tested gave it to the band in a larger cell. A formation energy has the Fermi level at the same method's conduction edge, counts Cl from ½Cl₂ and O from ½O₂ at rest, and has Kumagai and Oba's correction for a charge's images. A level (q/q′) is the Fermi level at which those charges' lowest forms tie. Unless they say otherwise, levels are counted from the same method's conduction edge in the perfect cell, with its atoms at rest, so a positive one is in the band. The valence edge is that cell's highest filled level, and a level under it means that the holes would rather be in the band. Two charges' forms may lie at different places, and what is calculated from both then includes the energy of that move. A site that has no such form, as one that traps nothing, has no value. At 30 sites of ten such defects in three compositions, r²SCAN's search was repeated with up to twice the starts and other random shakes. Of their 55 forms, 51 kept their energy within 0.05 eV. The other four differed by 0.3 to 0.5 eV (20 to 35% of r²SCAN's mean gap), two each way, so a search can miss a lower form. The two that fell were among the five traps beside F or Cl, so the level (+1/−1) may well be too high, there by 0.15 eV. In cells four times as large, relaxed again in r²SCAN at the lower cutoff and with no new search, 55 formation energies moved by 0.13 eV, and 39 levels by 0.12 (root mean squares; both about 9% of that gap). Those of charged added O, of two holes and of two trapped electrons moved by up to 0.5. At the same structures, 16 r²SCAN levels differed in VASP by 0.04 eV, and 47 formation energies by 0.08 (root mean squares; 3 and 6% of that gap). At 15 sites this defect's formation energy at +1 was higher there, by 0.13 eV (9%) on average, for a reason that we haven't traced. From each method's conduction edge, 27 two-electron levels of added O, and of N, F or Cl in an O's place, lay on average 0.60 eV higher in r²SCAN than in the RPA with G₀W₀'s edge, and 0.42 higher in HSE06 (20 and 14% of G₀W₀'s gap). DD-PBE0's and HISS's differed from the RPA's by 2 and 4% of it (root mean squares). No energy or level of this defect in an amorphous film was compared with a measurement, so those and their trends with composition are unchecked. In crystals, the enthalpies of making ZnCl₂, GaCl₃ and InCl₃ from their metals' oxides and Cl₂, with O₂ given off, were compared with measured ones, at 298 K and with r²SCAN's harmonic modes. HSE06's were 0.06 eV off for each Cl (a root mean square; 25% of these small enthalpies), within our bar of 0.2 eV, r²SCAN's 28%, DD-PBE0's 24% and HISS's 9%. HSE06's changes between metals were off by 12% of the measured changes, within our bar of 50%. None has dispersion, which would lower these open crystals, so errors may cancel there. HSE06's gap of amorphous InGaZnO₄ is 21% under measured ones, and DD-PBE0's and HISS's are 8 to 9% over."], "members": [{"member": "cell 1, site 141 (In4)", "note": "r²SCAN found no trap for further electrons at it.", "HSE06": 2.68, "DD-PBE0": 2.98, "HISS": 3.16, "HSE06, relaxed": 2.71}, {"member": "cell 2, site 77 (In2GaZn)", "note": "Its own metals are In2Zn. r²SCAN found no trap for further electrons at it.", "r²SCAN": 0.82, "HSE06": 1.01, "DD-PBE0": 1.3, "HISS": 1.33, "HSE06, relaxed": 1.05}, {"member": "cell 3, site 150 (In2Zn)", "note": "Its defect led to a lower form of the cell. ", "r²SCAN": 0.41, "HSE06": 0.68, "DD-PBE0": 0.97, "HISS": 1.11, "HSE06, relaxed": 0.71}, {"member": "cell 4, site 117 (In3)", "note": "Its own metals are In2. A form of it settled lower while its hops were searched.", "r²SCAN": 0.64, "HSE06": 0.89, "DD-PBE0": 1.19, "HISS": 1.34, "HSE06, relaxed": 0.91}, {"member": "cell 5, site 176 (In2Ga)", "note": "Its own metals are In2.", "r²SCAN": 1.02, "HSE06": 1.39, "DD-PBE0": 1.68, "HISS": 1.96, "HSE06, relaxed": 1.41}, {"member": "cell 6, site 122 (Ga2Zn)", "note": "Its own metals are GaZn. r²SCAN found no trap for further electrons at it. A form of it settled lower while its hops were searched.", "r²SCAN": 0.69, "HSE06": 0.65, "DD-PBE0": 0.95, "HISS": 0.72, "HSE06, relaxed": 0.66}, {"member": "cell 7, site 116 (In3Ga)", "note": "Its own metals are In2Ga.", "r²SCAN": 1.52, "HSE06": 1.68, "DD-PBE0": 1.98, "HSE06, relaxed": 1.83}]}, {"quantity": "the Fermi level at which the ion at charge +1 would take two electrons and part into a neutral vacancy and a distant ion, from the conduction edge, in eV", "methods_and_checks": ["Plane-wave PAW DFT in our DFT code, in periodic amorphous cells of about 72 metal atoms that a learned potential quenched and r²SCAN relaxed. r²SCAN found the structures, and the hybrids are single points there. DD-PBE0 has 1/ε∞ of exact exchange, and HISS is a double range-separated hybrid. Each site is an O that was chosen at random, apart from its cell's others. \"HSE06, relaxed\" is no single point, but has each structure converged again in HSE06. At each charge DFT relaxed starting structures about the site. Where a first round of those gave a form of the wanted sort, with an even number of electrons, a learned potential proposed more. The lowest form of that sort was taken, which needn't be the lowest in the cell. Where hops were searched, it then settled, step by step, into any lower minimum that it reaches with its charge kept, either over less than 0.2 eV or, if that minimum is no hop away, by a way no higher than its lowest hop. The film wasn't annealed about it. At +1 it's the ion Cl⁻ at the chosen O's site, or within 2.5 Å of it. At −1, r²SCAN searched for a form that traps two further electrons on metals, of which one lies within 4.2 Å of that site or of the ion. Where there is none, or the level (+1/−1) lies over the conduction edge, it's a shallow donor as far as this search shows, and any such trap is at most metastable. Its starts had the ion at or beside its site, so that form and level are for an ion that has had no time to diffuse away. Parting into a neutral vacancy and a distant ion is often lower, and is estimated apart, where both were calculated. That adds the vacancy's formation energy to that of the added ion that is its cell's lowest in r²SCAN, with no interaction or barrier. Charge 0 wasn't searched, since all three traps of one electron that we tested gave it to the band in a larger cell. A formation energy has the Fermi level at the same method's conduction edge, counts Cl from ½Cl₂ and O from ½O₂ at rest, and has Kumagai and Oba's correction for a charge's images. A level (q/q′) is the Fermi level at which those charges' lowest forms tie. Unless they say otherwise, levels are counted from the same method's conduction edge in the perfect cell, with its atoms at rest, so a positive one is in the band. The valence edge is that cell's highest filled level, and a level under it means that the holes would rather be in the band. Two charges' forms may lie at different places, and what is calculated from both then includes the energy of that move. A site that has no such form, as one that traps nothing, has no value. At 30 sites of ten such defects in three compositions, r²SCAN's search was repeated with up to twice the starts and other random shakes. Of their 55 forms, 51 kept their energy within 0.05 eV. The other four differed by 0.3 to 0.5 eV (20 to 35% of r²SCAN's mean gap), two each way, so a search can miss a lower form. The two that fell were among the five traps beside F or Cl, so the level (+1/−1) may well be too high, there by 0.15 eV. In cells four times as large, relaxed again in r²SCAN at the lower cutoff and with no new search, 55 formation energies moved by 0.13 eV, and 39 levels by 0.12 (root mean squares; both about 9% of that gap). Those of charged added O, of two holes and of two trapped electrons moved by up to 0.5. At the same structures, 16 r²SCAN levels differed in VASP by 0.04 eV, and 47 formation energies by 0.08 (root mean squares; 3 and 6% of that gap). At 15 sites this defect's formation energy at +1 was higher there, by 0.13 eV (9%) on average, for a reason that we haven't traced. From each method's conduction edge, 27 two-electron levels of added O, and of N, F or Cl in an O's place, lay on average 0.60 eV higher in r²SCAN than in the RPA with G₀W₀'s edge, and 0.42 higher in HSE06 (20 and 14% of G₀W₀'s gap). DD-PBE0's and HISS's differed from the RPA's by 2 and 4% of it (root mean squares). No energy or level of this defect in an amorphous film was compared with a measurement, so those and their trends with composition are unchecked. In crystals, the enthalpies of making ZnCl₂, GaCl₃ and InCl₃ from their metals' oxides and Cl₂, with O₂ given off, were compared with measured ones, at 298 K and with r²SCAN's harmonic modes. HSE06's were 0.06 eV off for each Cl (a root mean square; 25% of these small enthalpies), within our bar of 0.2 eV, r²SCAN's 28%, DD-PBE0's 24% and HISS's 9%. HSE06's changes between metals were off by 12% of the measured changes, within our bar of 50%. None has dispersion, which would lower these open crystals, so errors may cancel there. HSE06's gap of amorphous InGaZnO₄ is 21% under measured ones, and DD-PBE0's and HISS's are 8 to 9% over."], "members": [{"member": "cell 1, site 141 (In4)", "r²SCAN": 0.01, "HSE06": -0.07, "DD-PBE0": -0.37, "HISS": -0.31, "HSE06, relaxed": -0.12}, {"member": "cell 4, site 117 (In3)", "note": "A form of it settled lower while its hops were searched.", "r²SCAN": 0.69, "HSE06": 0.52, "DD-PBE0": 0.22, "HISS": 0.19, "HSE06, relaxed": 0.49}, {"member": "cell 5, site 176 (In2Ga)", "r²SCAN": 0.61, "HSE06": 0.38, "DD-PBE0": 0.07, "HISS": -0.07, "HSE06, relaxed": 0.35}, {"member": "cell 6, site 122 (Ga2Zn)", "note": "A form of it settled lower while its hops were searched. The bare vacancy is shallow in r²SCAN.", "r²SCAN": 1.22, "HSE06": 1.33, "DD-PBE0": 1.03, "HISS": 1.33, "HSE06, relaxed": 1.29}, {"member": "cell 7, site 116 (In3Ga)", "r²SCAN": 0.78, "HSE06": 0.67, "DD-PBE0": 0.37, "HISS": 0.41}], "agreement": {"margin": 0.05, "all methods": {"on_each_member's_sign": {"agree": 3, "disagree": 1, "too_close_to_tell": 1}, "on_each_pair's_order": {"agree": 10, "disagree": 0}}, "HSE06 against r²SCAN": {"on_each_member's_sign": {"agree": 4, "disagree": 0, "too_close_to_tell": 1}, "on_each_pair's_order": {"agree": 10, "disagree": 0}, "mean_difference": -0.096, "mean_absolute_difference_as_percent_of_the_mean_size": 21.1, "mean_absolute_difference_in_changes_between_members_as_percent_of_their_mean_size": 29.7}, "DD-PBE0 against r²SCAN": {"on_each_member's_sign": {"agree": 4, "disagree": 0, "too_close_to_tell": 1}, "on_each_pair's_order": {"agree": 10, "disagree": 0}, "mean_difference": -0.398, "mean_absolute_difference_as_percent_of_the_mean_size": 60.1, "mean_absolute_difference_in_changes_between_members_as_percent_of_their_mean_size": 30.5}, "HISS against r²SCAN": {"on_each_member's_sign": {"agree": 3, "disagree": 1, "too_close_to_tell": 1}, "on_each_pair's_order": {"agree": 10, "disagree": 0}, "mean_difference": -0.352, "mean_absolute_difference_as_percent_of_the_mean_size": 59.8, "mean_absolute_difference_in_changes_between_members_as_percent_of_their_mean_size": 68.0}, "HSE06, relaxed against r²SCAN": {"on_each_member's_sign": {"agree": 3, "disagree": 0, "too_close_to_tell": 1}, "on_each_pair's_order": {"agree": 6, "disagree": 0}, "mean_difference": -0.13, "mean_absolute_difference_as_percent_of_the_mean_size": 26.1, "mean_absolute_difference_in_changes_between_members_as_percent_of_their_mean_size": 28.6}}}, {"quantity": "the energy of filling the same site's vacancy from ½Cl₂, from charge 0 to +1, with electrons at the conduction edge, in eV", "methods_and_checks": ["Plane-wave PAW DFT in our DFT code, in periodic amorphous cells of about 72 metal atoms that a learned potential quenched and r²SCAN relaxed. r²SCAN found the structures, and the hybrids are single points there. DD-PBE0 has 1/ε∞ of exact exchange, and HISS is a double range-separated hybrid. Each site is an O that was chosen at random, apart from its cell's others. \"HSE06, relaxed\" is no single point, but has each structure converged again in HSE06. At each charge DFT relaxed starting structures about the site. Where a first round of those gave a form of the wanted sort, with an even number of electrons, a learned potential proposed more. The lowest form of that sort was taken, which needn't be the lowest in the cell. Where hops were searched, it then settled, step by step, into any lower minimum that it reaches with its charge kept, either over less than 0.2 eV or, if that minimum is no hop away, by a way no higher than its lowest hop. The film wasn't annealed about it. At +1 it's the ion Cl⁻ at the chosen O's site, or within 2.5 Å of it. At −1, r²SCAN searched for a form that traps two further electrons on metals, of which one lies within 4.2 Å of that site or of the ion. Where there is none, or the level (+1/−1) lies over the conduction edge, it's a shallow donor as far as this search shows, and any such trap is at most metastable. Its starts had the ion at or beside its site, so that form and level are for an ion that has had no time to diffuse away. Parting into a neutral vacancy and a distant ion is often lower, and is estimated apart, where both were calculated. That adds the vacancy's formation energy to that of the added ion that is its cell's lowest in r²SCAN, with no interaction or barrier. Charge 0 wasn't searched, since all three traps of one electron that we tested gave it to the band in a larger cell. A formation energy has the Fermi level at the same method's conduction edge, counts Cl from ½Cl₂ and O from ½O₂ at rest, and has Kumagai and Oba's correction for a charge's images. A level (q/q′) is the Fermi level at which those charges' lowest forms tie. Unless they say otherwise, levels are counted from the same method's conduction edge in the perfect cell, with its atoms at rest, so a positive one is in the band. The valence edge is that cell's highest filled level, and a level under it means that the holes would rather be in the band. Two charges' forms may lie at different places, and what is calculated from both then includes the energy of that move. A site that has no such form, as one that traps nothing, has no value. At 30 sites of ten such defects in three compositions, r²SCAN's search was repeated with up to twice the starts and other random shakes. Of their 55 forms, 51 kept their energy within 0.05 eV. The other four differed by 0.3 to 0.5 eV (20 to 35% of r²SCAN's mean gap), two each way, so a search can miss a lower form. The two that fell were among the five traps beside F or Cl, so the level (+1/−1) may well be too high, there by 0.15 eV. In cells four times as large, relaxed again in r²SCAN at the lower cutoff and with no new search, 55 formation energies moved by 0.13 eV, and 39 levels by 0.12 (root mean squares; both about 9% of that gap). Those of charged added O, of two holes and of two trapped electrons moved by up to 0.5. At the same structures, 16 r²SCAN levels differed in VASP by 0.04 eV, and 47 formation energies by 0.08 (root mean squares; 3 and 6% of that gap). At 15 sites this defect's formation energy at +1 was higher there, by 0.13 eV (9%) on average, for a reason that we haven't traced. From each method's conduction edge, 27 two-electron levels of added O, and of N, F or Cl in an O's place, lay on average 0.60 eV higher in r²SCAN than in the RPA with G₀W₀'s edge, and 0.42 higher in HSE06 (20 and 14% of G₀W₀'s gap). DD-PBE0's and HISS's differed from the RPA's by 2 and 4% of it (root mean squares). No energy or level of this defect in an amorphous film was compared with a measurement, so those and their trends with composition are unchecked. In crystals, the enthalpies of making ZnCl₂, GaCl₃ and InCl₃ from their metals' oxides and Cl₂, with O₂ given off, were compared with measured ones, at 298 K and with r²SCAN's harmonic modes. HSE06's were 0.06 eV off for each Cl (a root mean square; 25% of these small enthalpies), within our bar of 0.2 eV, r²SCAN's 28%, DD-PBE0's 24% and HISS's 9%. HSE06's changes between metals were off by 12% of the measured changes, within our bar of 50%. None has dispersion, which would lower these open crystals, so errors may cancel there. HSE06's gap of amorphous InGaZnO₄ is 21% under measured ones, and DD-PBE0's and HISS's are 8 to 9% over."], "members": [{"member": "cell 1, site 141 (In4)", "r²SCAN": -1.55, "HSE06": -1.06, "DD-PBE0": -0.79, "HISS": -1.05, "HSE06, relaxed": -1.02}, {"member": "cell 4, site 117 (In3)", "r²SCAN": -2.13, "HSE06": -1.71, "DD-PBE0": -1.43, "HISS": -1.73, "HSE06, relaxed": -1.68}, {"member": "cell 5, site 176 (In2Ga)", "r²SCAN": -2.24, "HSE06": -1.63, "DD-PBE0": -1.34, "HISS": -1.44, "HSE06, relaxed": -1.62}, {"member": "cell 6, site 122 (Ga2Zn)", "note": "The bare vacancy is shallow in r²SCAN.", "r²SCAN": -3.24, "HSE06": -3.26, "DD-PBE0": -3.0, "HISS": -3.86, "HSE06, relaxed": -3.22}, {"member": "cell 7, site 116 (In3Ga)", "r²SCAN": -2.4, "HSE06": -2.02, "DD-PBE0": -1.74, "HISS": -2.09}], "agreement": {"margin": 0.05, "all methods": {"on_each_member's_sign": {"agree": 5, "disagree": 0}, "on_each_pair's_order": {"agree": 9, "disagree": 1}}, "HSE06 against r²SCAN": {"on_each_member's_sign": {"agree": 5, "disagree": 0}, "on_each_pair's_order": {"agree": 9, "disagree": 1}, "mean_difference": 0.376, "mean_absolute_difference_as_percent_of_the_mean_size": 16.6, "mean_absolute_difference_in_changes_between_members_as_percent_of_their_mean_size": 37.5}, "DD-PBE0 against r²SCAN": {"on_each_member's_sign": {"agree": 5, "disagree": 0}, "on_each_pair's_order": {"agree": 9, "disagree": 1}, "mean_difference": 0.652, "mean_absolute_difference_as_percent_of_the_mean_size": 28.2, "mean_absolute_difference_in_changes_between_members_as_percent_of_their_mean_size": 38.9}, "HISS against r²SCAN": {"on_each_member's_sign": {"agree": 5, "disagree": 0}, "on_each_pair's_order": {"agree": 9, "disagree": 1}, "mean_difference": 0.278, "mean_absolute_difference_as_percent_of_the_mean_size": 22.8, "mean_absolute_difference_in_changes_between_members_as_percent_of_their_mean_size": 83.0}, "HSE06, relaxed against r²SCAN": {"on_each_member's_sign": {"agree": 4, "disagree": 0}, "on_each_pair's_order": {"agree": 5, "disagree": 1}, "mean_difference": 0.405, "mean_absolute_difference_as_percent_of_the_mean_size": 17.7, "mean_absolute_difference_in_changes_between_members_as_percent_of_their_mean_size": 36.3}}}, {"quantity": "the energy of filling the same site's vacancy from ½Cl₂, from charge +2 to +1, with electrons at the conduction edge, in eV", "methods_and_checks": ["Plane-wave PAW DFT in our DFT code, in periodic amorphous cells of about 72 metal atoms that a learned potential quenched and r²SCAN relaxed. r²SCAN found the structures, and the hybrids are single points there. DD-PBE0 has 1/ε∞ of exact exchange, and HISS is a double range-separated hybrid. Each site is an O that was chosen at random, apart from its cell's others. \"HSE06, relaxed\" is no single point, but has each structure converged again in HSE06. At each charge DFT relaxed starting structures about the site. Where a first round of those gave a form of the wanted sort, with an even number of electrons, a learned potential proposed more. The lowest form of that sort was taken, which needn't be the lowest in the cell. Where hops were searched, it then settled, step by step, into any lower minimum that it reaches with its charge kept, either over less than 0.2 eV or, if that minimum is no hop away, by a way no higher than its lowest hop. The film wasn't annealed about it. At +1 it's the ion Cl⁻ at the chosen O's site, or within 2.5 Å of it. At −1, r²SCAN searched for a form that traps two further electrons on metals, of which one lies within 4.2 Å of that site or of the ion. Where there is none, or the level (+1/−1) lies over the conduction edge, it's a shallow donor as far as this search shows, and any such trap is at most metastable. Its starts had the ion at or beside its site, so that form and level are for an ion that has had no time to diffuse away. Parting into a neutral vacancy and a distant ion is often lower, and is estimated apart, where both were calculated. That adds the vacancy's formation energy to that of the added ion that is its cell's lowest in r²SCAN, with no interaction or barrier. Charge 0 wasn't searched, since all three traps of one electron that we tested gave it to the band in a larger cell. A formation energy has the Fermi level at the same method's conduction edge, counts Cl from ½Cl₂ and O from ½O₂ at rest, and has Kumagai and Oba's correction for a charge's images. A level (q/q′) is the Fermi level at which those charges' lowest forms tie. Unless they say otherwise, levels are counted from the same method's conduction edge in the perfect cell, with its atoms at rest, so a positive one is in the band. The valence edge is that cell's highest filled level, and a level under it means that the holes would rather be in the band. Two charges' forms may lie at different places, and what is calculated from both then includes the energy of that move. A site that has no such form, as one that traps nothing, has no value. At 30 sites of ten such defects in three compositions, r²SCAN's search was repeated with up to twice the starts and other random shakes. Of their 55 forms, 51 kept their energy within 0.05 eV. The other four differed by 0.3 to 0.5 eV (20 to 35% of r²SCAN's mean gap), two each way, so a search can miss a lower form. The two that fell were among the five traps beside F or Cl, so the level (+1/−1) may well be too high, there by 0.15 eV. In cells four times as large, relaxed again in r²SCAN at the lower cutoff and with no new search, 55 formation energies moved by 0.13 eV, and 39 levels by 0.12 (root mean squares; both about 9% of that gap). Those of charged added O, of two holes and of two trapped electrons moved by up to 0.5. At the same structures, 16 r²SCAN levels differed in VASP by 0.04 eV, and 47 formation energies by 0.08 (root mean squares; 3 and 6% of that gap). At 15 sites this defect's formation energy at +1 was higher there, by 0.13 eV (9%) on average, for a reason that we haven't traced. From each method's conduction edge, 27 two-electron levels of added O, and of N, F or Cl in an O's place, lay on average 0.60 eV higher in r²SCAN than in the RPA with G₀W₀'s edge, and 0.42 higher in HSE06 (20 and 14% of G₀W₀'s gap). DD-PBE0's and HISS's differed from the RPA's by 2 and 4% of it (root mean squares). No energy or level of this defect in an amorphous film was compared with a measurement, so those and their trends with composition are unchecked. In crystals, the enthalpies of making ZnCl₂, GaCl₃ and InCl₃ from their metals' oxides and Cl₂, with O₂ given off, were compared with measured ones, at 298 K and with r²SCAN's harmonic modes. HSE06's were 0.06 eV off for each Cl (a root mean square; 25% of these small enthalpies), within our bar of 0.2 eV, r²SCAN's 28%, DD-PBE0's 24% and HISS's 9%. HSE06's changes between metals were off by 12% of the measured changes, within our bar of 50%. None has dispersion, which would lower these open crystals, so errors may cancel there. HSE06's gap of amorphous InGaZnO₄ is 21% under measured ones, and DD-PBE0's and HISS's are 8 to 9% over."], "members": [{"member": "cell 1, site 141 (In4)", "r²SCAN": -1.45, "HSE06": -1.36, "DD-PBE0": -1.69, "HISS": -2.04, "HSE06, relaxed": -1.38}, {"member": "cell 2, site 77 (In2GaZn)", "r²SCAN": -1.45, "HSE06": -1.35, "DD-PBE0": -1.68, "HISS": -2.04, "HSE06, relaxed": -1.35}, {"member": "cell 4, site 117 (In3)", "r²SCAN": -2.01, "HSE06": -2.0, "DD-PBE0": -2.32, "HISS": -2.77, "HSE06, relaxed": -2.04}, {"member": "cell 5, site 176 (In2Ga)", "r²SCAN": -1.84, "HSE06": -1.51, "DD-PBE0": -1.84, "HISS": -2.02, "HSE06, relaxed": -1.55}, {"member": "cell 6, site 122 (Ga2Zn)", "r²SCAN": -1.14, "HSE06": -1.36, "DD-PBE0": -1.68, "HISS": -2.39, "HSE06, relaxed": -1.41}, {"member": "cell 7, site 116 (In3Ga)", "r²SCAN": -1.75, "HSE06": -1.63, "DD-PBE0": -1.95, "HISS": -2.29}], "agreement": {"margin": 0.05, "all methods": {"on_each_member's_sign": {"agree": 6, "disagree": 0}, "on_each_pair's_order": {"agree": 7, "disagree": 5, "too_close_to_tell": 3}}, "HSE06 against r²SCAN": {"on_each_member's_sign": {"agree": 6, "disagree": 0}, "on_each_pair's_order": {"agree": 11, "disagree": 1, "too_close_to_tell": 3}, "mean_difference": 0.0717, "mean_absolute_difference_as_percent_of_the_mean_size": 9.0, "mean_absolute_difference_in_changes_between_members_as_percent_of_their_mean_size": 53.1}, "DD-PBE0 against r²SCAN": {"on_each_member's_sign": {"agree": 6, "disagree": 0}, "on_each_pair's_order": {"agree": 11, "disagree": 1, "too_close_to_tell": 3}, "mean_difference": -0.253, "mean_absolute_difference_as_percent_of_the_mean_size": 15.8, "mean_absolute_difference_in_changes_between_members_as_percent_of_their_mean_size": 52.2}, "HISS against r²SCAN": {"on_each_member's_sign": {"agree": 6, "disagree": 0}, "on_each_pair's_order": {"agree": 7, "disagree": 5, "too_close_to_tell": 3}, "mean_difference": -0.652, "mean_absolute_difference_as_percent_of_the_mean_size": 40.6, "mean_absolute_difference_in_changes_between_members_as_percent_of_their_mean_size": 103.3}, "HSE06, relaxed against r²SCAN": {"on_each_member's_sign": {"agree": 5, "disagree": 0}, "on_each_pair's_order": {"agree": 7, "disagree": 1, "too_close_to_tell": 2}, "mean_difference": 0.032, "mean_absolute_difference_as_percent_of_the_mean_size": 9.6, "mean_absolute_difference_in_changes_between_members_as_percent_of_their_mean_size": 58.7}}}, {"quantity": "the level (+1/−1) from the conduction edge, in eV", "methods_and_checks": ["Plane-wave PAW DFT in our DFT code, in periodic amorphous cells of about 72 metal atoms that a learned potential quenched and r²SCAN relaxed. r²SCAN found the structures, and the hybrids are single points there. DD-PBE0 has 1/ε∞ of exact exchange, and HISS is a double range-separated hybrid. Each site is an O that was chosen at random, apart from its cell's others. \"HSE06, relaxed\" is no single point, but has each structure converged again in HSE06. At each charge DFT relaxed starting structures about the site. Where a first round of those gave a form of the wanted sort, with an even number of electrons, a learned potential proposed more. The lowest form of that sort was taken, which needn't be the lowest in the cell. Where hops were searched, it then settled, step by step, into any lower minimum that it reaches with its charge kept, either over less than 0.2 eV or, if that minimum is no hop away, by a way no higher than its lowest hop. The film wasn't annealed about it. At +1 it's the ion Cl⁻ at the chosen O's site, or within 2.5 Å of it. At −1, r²SCAN searched for a form that traps two further electrons on metals, of which one lies within 4.2 Å of that site or of the ion. Where there is none, or the level (+1/−1) lies over the conduction edge, it's a shallow donor as far as this search shows, and any such trap is at most metastable. Its starts had the ion at or beside its site, so that form and level are for an ion that has had no time to diffuse away. Parting into a neutral vacancy and a distant ion is often lower, and is estimated apart, where both were calculated. That adds the vacancy's formation energy to that of the added ion that is its cell's lowest in r²SCAN, with no interaction or barrier. Charge 0 wasn't searched, since all three traps of one electron that we tested gave it to the band in a larger cell. A formation energy has the Fermi level at the same method's conduction edge, counts Cl from ½Cl₂ and O from ½O₂ at rest, and has Kumagai and Oba's correction for a charge's images. A level (q/q′) is the Fermi level at which those charges' lowest forms tie. Unless they say otherwise, levels are counted from the same method's conduction edge in the perfect cell, with its atoms at rest, so a positive one is in the band. The valence edge is that cell's highest filled level, and a level under it means that the holes would rather be in the band. Two charges' forms may lie at different places, and what is calculated from both then includes the energy of that move. A site that has no such form, as one that traps nothing, has no value. At 30 sites of ten such defects in three compositions, r²SCAN's search was repeated with up to twice the starts and other random shakes. Of their 55 forms, 51 kept their energy within 0.05 eV. The other four differed by 0.3 to 0.5 eV (20 to 35% of r²SCAN's mean gap), two each way, so a search can miss a lower form. The two that fell were among the five traps beside F or Cl, so the level (+1/−1) may well be too high, there by 0.15 eV. In cells four times as large, relaxed again in r²SCAN at the lower cutoff and with no new search, 55 formation energies moved by 0.13 eV, and 39 levels by 0.12 (root mean squares; both about 9% of that gap). Those of charged added O, of two holes and of two trapped electrons moved by up to 0.5. At the same structures, 16 r²SCAN levels differed in VASP by 0.04 eV, and 47 formation energies by 0.08 (root mean squares; 3 and 6% of that gap). At 15 sites this defect's formation energy at +1 was higher there, by 0.13 eV (9%) on average, for a reason that we haven't traced. From each method's conduction edge, 27 two-electron levels of added O, and of N, F or Cl in an O's place, lay on average 0.60 eV higher in r²SCAN than in the RPA with G₀W₀'s edge, and 0.42 higher in HSE06 (20 and 14% of G₀W₀'s gap). DD-PBE0's and HISS's differed from the RPA's by 2 and 4% of it (root mean squares). No energy or level of this defect in an amorphous film was compared with a measurement, so those and their trends with composition are unchecked. In crystals, the enthalpies of making ZnCl₂, GaCl₃ and InCl₃ from their metals' oxides and Cl₂, with O₂ given off, were compared with measured ones, at 298 K and with r²SCAN's harmonic modes. HSE06's were 0.06 eV off for each Cl (a root mean square; 25% of these small enthalpies), within our bar of 0.2 eV, r²SCAN's 28%, DD-PBE0's 24% and HISS's 9%. HSE06's changes between metals were off by 12% of the measured changes, within our bar of 50%. None has dispersion, which would lower these open crystals, so errors may cancel there. HSE06's gap of amorphous InGaZnO₄ is 21% under measured ones, and DD-PBE0's and HISS's are 8 to 9% over."], "members": [{"member": "cell 1, site 141 (In4)", "note": "r²SCAN found no trap at it."}, {"member": "cell 2, site 77 (In2GaZn)", "note": "r²SCAN found no trap at it."}, {"member": "cell 3, site 150 (In2Zn)", "note": "Its defect led to a lower form of the cell. One of its forms is shallow in r²SCAN.", "HSE06": 1.1, "DD-PBE0": 0.81, "HISS": 0.81, "HSE06, relaxed": 1.05}, {"member": "cell 4, site 117 (In3)", "note": "A form of it settled lower while its hops were searched. One of its forms is shallow in r²SCAN.", "HSE06": 0.96, "DD-PBE0": 0.66, "HISS": 0.68, "HSE06, relaxed": 0.92}, {"member": "cell 5, site 176 (In2Ga)", "note": "One of its forms is shallow in r²SCAN.", "HSE06": 0.6, "DD-PBE0": 0.3, "HISS": 0.29, "HSE06, relaxed": 0.56}, {"member": "cell 6, site 122 (Ga2Zn)", "note": "r²SCAN found no trap at it."}, {"member": "cell 7, site 116 (In3Ga)", "r²SCAN": 0.66, "HSE06": 0.52, "DD-PBE0": 0.21, "HISS": 0.2, "HSE06, relaxed": 0.46}]}, {"quantity": "the barrier of the lowest hop found at charge +1 (Cl moves to another place), in eV", "methods_and_checks": ["Plane-wave PAW DFT in our DFT code, in periodic amorphous cells of about 72 metal atoms that a learned potential quenched and r²SCAN relaxed. r²SCAN found the structures, and the hybrids are single points there. DD-PBE0 has 1/ε∞ of exact exchange, and HISS is a double range-separated hybrid. Each site is an O that was chosen at random, apart from its cell's others. \"HSE06, relaxed\" is no single point, but has each structure converged again in HSE06. At each charge DFT relaxed starting structures about the site. Where a first round of those gave a form of the wanted sort, with an even number of electrons, a learned potential proposed more. The lowest form of that sort was taken, which needn't be the lowest in the cell. Where hops were searched, it then settled, step by step, into any lower minimum that it reaches with its charge kept, either over less than 0.2 eV or, if that minimum is no hop away, by a way no higher than its lowest hop. The film wasn't annealed about it. At +1 it's the ion Cl⁻ at the chosen O's site, or within 2.5 Å of it. At −1, r²SCAN searched for a form that traps two further electrons on metals, of which one lies within 4.2 Å of that site or of the ion. Where there is none, or the level (+1/−1) lies over the conduction edge, it's a shallow donor as far as this search shows, and any such trap is at most metastable. Its starts had the ion at or beside its site, so that form and level are for an ion that has had no time to diffuse away. Parting into a neutral vacancy and a distant ion is often lower, and is estimated apart, where both were calculated. That adds the vacancy's formation energy to that of the added ion that is its cell's lowest in r²SCAN, with no interaction or barrier. Charge 0 wasn't searched, since all three traps of one electron that we tested gave it to the band in a larger cell. A hop moves the defect by over 1.5 Å, or changes which anions are bonded to each other. It keeps its charge all the way, and in r²SCAN has a barrier back of at least 0.15 eV. Ways on which the charge leaves for a band weren't aimed at, and don't count. A move of under 2.5 Å counts only if the ion both loses a metal and gains one. Changing places with an O was hardly searched. A hop may only cross the void that it's in, and leaving that can take several times as much, so the lowest doesn't show how mobile it is. Its hops were aimed at places between the film's atoms. Most leave its own site vacant, though an O may move in. Those by way of a second vacancy, which may be far lower, weren't searched. A hop's barrier is r²SCAN's highest saddle over the start, with no zero-point energy or correction for images. Where it has several, those within 0.1 eV of that one were tested too, and some lower ones, as where its prefactor is large. Its rate adds the waiting time over any of them that lengthens the wait by a quarter or more in some method. An untested one may still be the slowest. A rate is along that one way, and counts no time in any minimum but the start. A hop's end may fall further. A single hop may be undone, so these aren't the activation energies of diffusion. A hop is a site's lowest of its sort in r²SCAN, even where the defect would sooner ionise. A site has no value where none of that sort was converged, and may have none where its search suggests a lower one, so those that have one needn't be typical. Nor has it one in a method in which the hop is shallow, with a filled level at its start or a counted saddle over the conduction edge or within 0.3 eV of it. Of a site's hops that end with the same sort of bonds among anions, only the lowest counts, and none does where a lower way was left unjoined. At 14 sites of seven such defects in two compositions, r²SCAN's search was repeated with about twice the starts and paths. Two, of F and Cl in an O's place, found lower starts and hadn't ended. Of the others' 14 lowest barriers, eight stayed within 0.05 eV, and six fell, by 3 to 23%, so a lower hop is often missed. Converged again in cells four times as large, in r²SCAN at the lower cutoff, 13 barriers moved by 0.06 eV (root mean square; 4% of their mean), and one of them by about 20%. Another, which moves 26 atoms, didn't converge there. At the same structures, 94 r²SCAN barriers, none of them O₂'s, differed in VASP by 0.05 eV (root mean square; 4% of their mean), and the oxide ion's by 9%. Against the RPA at the same structures, 131 barriers of F, Cl, N₂ and the oxide ion differed by 8% in r²SCAN, 4% in HSE06, 5% in DD-PBE0 and 14% in HISS (root mean squares, over their mean of 1.3 eV). These defects' prefactors weren't tested, and nor was the harmonic approximation. We know of no measured barrier or rate that is surely this defect's, so these values are unchecked."], "members": [{"member": "cell 1, site 141 (In4)", "r²SCAN": 1.89, "HSE06": 1.78, "DD-PBE0": 1.79, "HISS": 1.72, "HSE06, relaxed": 1.76}, {"member": "cell 2, site 77 (In2GaZn)", "note": "Its own metals are In2Zn.", "r²SCAN": 3.21, "HSE06": 3.01, "DD-PBE0": 3.02}, {"member": "cell 3, site 150 (In2Zn)", "note": "Its defect led to a lower form of the cell.", "r²SCAN": 1.85, "HSE06": 1.59, "DD-PBE0": 1.59}, {"member": "cell 4, site 117 (In3)", "note": "Its own metals are In2. It starts from a lower form than the first search's, into which it settled.", "r²SCAN": 0.87, "HSE06": 0.96, "DD-PBE0": 0.97, "HISS": 1.12, "HSE06, relaxed": 0.94}, {"member": "cell 6, site 122 (Ga2Zn)", "note": "Its own metals are GaZn. It starts from a lower form than the first search's, into which it settled.", "r²SCAN": 1.41, "HSE06": 1.52, "DD-PBE0": 1.52, "HISS": 1.69, "HSE06, relaxed": 1.54}, {"member": "cell 7, site 116 (In3Ga)", "note": "Its own metals are In2Ga.", "r²SCAN": 0.9, "HSE06": 0.83, "DD-PBE0": 0.83, "HISS": 0.78, "HSE06, relaxed": 0.77}]}, {"quantity": "the formation energy at charge −1, in eV", "methods_and_checks": ["Plane-wave PAW DFT in our DFT code, in periodic amorphous cells of about 72 metal atoms that a learned potential quenched and r²SCAN relaxed. r²SCAN found the structures, and the hybrids are single points there. DD-PBE0 has 1/ε∞ of exact exchange, and HISS is a double range-separated hybrid. Each site is an O that was chosen at random, apart from its cell's others. \"HSE06, relaxed\" is no single point, but has each structure converged again in HSE06. At each charge DFT relaxed starting structures about the site. Where a first round of those gave a form of the wanted sort, with an even number of electrons, a learned potential proposed more. The lowest form of that sort was taken, which needn't be the lowest in the cell. Where hops were searched, it then settled, step by step, into any lower minimum that it reaches with its charge kept, either over less than 0.2 eV or, if that minimum is no hop away, by a way no higher than its lowest hop. The film wasn't annealed about it. At +1 it's the ion Cl⁻ at the chosen O's site, or within 2.5 Å of it. At −1, r²SCAN searched for a form that traps two further electrons on metals, of which one lies within 4.2 Å of that site or of the ion. Where there is none, or the level (+1/−1) lies over the conduction edge, it's a shallow donor as far as this search shows, and any such trap is at most metastable. Its starts had the ion at or beside its site, so that form and level are for an ion that has had no time to diffuse away. Parting into a neutral vacancy and a distant ion is often lower, and is estimated apart, where both were calculated. That adds the vacancy's formation energy to that of the added ion that is its cell's lowest in r²SCAN, with no interaction or barrier. Charge 0 wasn't searched, since all three traps of one electron that we tested gave it to the band in a larger cell. A formation energy has the Fermi level at the same method's conduction edge, counts Cl from ½Cl₂ and O from ½O₂ at rest, and has Kumagai and Oba's correction for a charge's images. A level (q/q′) is the Fermi level at which those charges' lowest forms tie. Unless they say otherwise, levels are counted from the same method's conduction edge in the perfect cell, with its atoms at rest, so a positive one is in the band. The valence edge is that cell's highest filled level, and a level under it means that the holes would rather be in the band. Two charges' forms may lie at different places, and what is calculated from both then includes the energy of that move. A site that has no such form, as one that traps nothing, has no value. At 30 sites of ten such defects in three compositions, r²SCAN's search was repeated with up to twice the starts and other random shakes. Of their 55 forms, 51 kept their energy within 0.05 eV. The other four differed by 0.3 to 0.5 eV (20 to 35% of r²SCAN's mean gap), two each way, so a search can miss a lower form. The two that fell were among the five traps beside F or Cl, so the level (+1/−1) may well be too high, there by 0.15 eV. In cells four times as large, relaxed again in r²SCAN at the lower cutoff and with no new search, 55 formation energies moved by 0.13 eV, and 39 levels by 0.12 (root mean squares; both about 9% of that gap). Those of charged added O, of two holes and of two trapped electrons moved by up to 0.5. At the same structures, 16 r²SCAN levels differed in VASP by 0.04 eV, and 47 formation energies by 0.08 (root mean squares; 3 and 6% of that gap). At 15 sites this defect's formation energy at +1 was higher there, by 0.13 eV (9%) on average, for a reason that we haven't traced. From each method's conduction edge, 27 two-electron levels of added O, and of N, F or Cl in an O's place, lay on average 0.60 eV higher in r²SCAN than in the RPA with G₀W₀'s edge, and 0.42 higher in HSE06 (20 and 14% of G₀W₀'s gap). DD-PBE0's and HISS's differed from the RPA's by 2 and 4% of it (root mean squares). No energy or level of this defect in an amorphous film was compared with a measurement, so those and their trends with composition are unchecked. In crystals, the enthalpies of making ZnCl₂, GaCl₃ and InCl₃ from their metals' oxides and Cl₂, with O₂ given off, were compared with measured ones, at 298 K and with r²SCAN's harmonic modes. HSE06's were 0.06 eV off for each Cl (a root mean square; 25% of these small enthalpies), within our bar of 0.2 eV, r²SCAN's 28%, DD-PBE0's 24% and HISS's 9%. HSE06's changes between metals were off by 12% of the measured changes, within our bar of 50%. None has dispersion, which would lower these open crystals, so errors may cancel there. HSE06's gap of amorphous InGaZnO₄ is 21% under measured ones, and DD-PBE0's and HISS's are 8 to 9% over."], "members": [{"member": "cell 3, site 150 (In2Zn)", "note": "Its defect led to a lower form of the cell. One of its forms is shallow in r²SCAN.", "HSE06": 2.88, "DD-PBE0": 2.59, "HISS": 2.74, "HSE06, relaxed": 2.8}, {"member": "cell 4, site 117 (In3)", "note": "One of its forms is shallow in r²SCAN.", "HSE06": 2.81, "DD-PBE0": 2.51, "HISS": 2.69, "HSE06, relaxed": 2.75}, {"member": "cell 5, site 176 (In2Ga)", "note": "Its own metals are In2. One of its forms is shallow in r²SCAN.", "HSE06": 2.59, "DD-PBE0": 2.28, "HISS": 2.55, "HSE06, relaxed": 2.54}, {"member": "cell 7, site 116 (In3Ga)", "note": "Its own metals are In2.", "r²SCAN": 2.85, "HSE06": 2.72, "DD-PBE0": 2.41, "HSE06, relaxed": 2.76}]}]}